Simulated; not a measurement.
{"formula": "Rb2Ni3Se4", "space_group": "Fddd", "property": "orbital make-up of the electronic states", "method": {"name": "r²SCAN, with Löwdin's projections of the states", "program": "our DFT code", "known_error": "In our tests on 61 crystals, our DFT code and VASP agreed within 0.05 eV on a centre and 1 point on a share nine times in ten, but another choice of orbitals often changes a share by 10 to 60% of itself, and typically moves a centre by 0.1 eV, or by 0.3 for an early metal's d and 0.7 for a metal's p."}, "notes": ["Our DFT code projects the states on free atoms' orbitals, made orthogonal by Löwdin's method, and our own script averages over energy, so counts and shares are approximate.", "A shell's centre is the mean energy of the middle 80% of its filled states, over all its element's atoms, and its marks are the means around their 10% and 90% points. Its count includes its share of the bonds, so a formally empty shell has one too.", "Energies are from the valence-band top, and states are counted down to −12 eV, or −17 for Rb 4p and Se 4p. A shell may have gaps between its marks, so its centre is a mean and needn't be a level. Weight in a distant band can pull a mark far out, and the centre too.", "The shares of the highest filled and the lowest empty state are means over any states that are degenerate with them. Those within 0.3 eV can differ, since a flatter band nearby can outweigh that state.", "The rest of the states lies in shells that aren't named, such as most elements' outer s, or in no orbital, as between the atoms. Most metals' empty p shells aren't projected on, so their neighbours' counts and shares take in part of that weight.", "These states are calculated without spin–orbit coupling, which would split Rb 4p and Se 4p."], "values": {"filled_shells": {"Rb 4p": {"electrons_per_atom": 6.0, "centre_eV": -11.82, "lower_mark_eV": -12.0, "upper_mark_eV": -11.7}, "Ni 3d": {"electrons_per_atom": 8.8, "centre_eV": -1.5, "lower_mark_eV": -3.7, "upper_mark_eV": -0.4}, "Se 4p": {"electrons_per_atom": 4.7, "centre_eV": -3.52, "lower_mark_eV": -5.4, "upper_mark_eV": -1.1}}, "shares_within_0.3_eV_of_the_valence_band_top_percent": {"Ni 3d": 60, "Se 4p": 38, "the rest": 2}, "shares_within_0.3_eV_of_the_conduction_band_bottom_percent": {"Ni 3d": 47, "Se 4p": 40, "the rest": 13}, "shares_of_the_highest_filled_state_percent": {"Se 4p": 52, "Ni 3d": 48, "the rest": 1}, "shares_of_the_lowest_empty_state_percent": {"Ni 3d": 48, "Se 4p": 35, "the rest": 16}}, "structure": {"origin_choice": 2, "cell": {"a": 6.056, "b": 10.578, "c": 28.05}, "sites": [["Rb", "16g", 0.125, 0.125, 0.5478], ["Ni", "8a", 0.125, 0.125, 0.125], ["Ni", "16g", 0.125, 0.125, 0.3746], ["Se", "32h", 0.1224, 0.2913, 0.0706]], "relaxed_in": "r²SCAN", "starting_structure": "a calculated one from the Materials Project"}, "ground_state": {"method": "r²SCAN", "program": "our DFT code", "energy_above_hull_meV_per_atom": 0, "magnetic_order": "none"}, "notes_on_the_results": {"notes": ["The highest energy at which Rb 4p holds most of the states is −11.60 eV, and the next band begins 5.65 eV above that.", "The remaining notes are on the crystal's structure and ground state.", "At its size, the gap in r²SCAN is typically 20 to 40% too narrow, by our tests, and can be under half the real one."]}, "run_times": {"this_property": ["Our DFT code, r²SCAN single point with density of states (18 atoms, 6×6×6 k-mesh, 11×11×11 k-mesh for the density of states): 1.7 min on 16 vCPUs (AMD EPYC)."]}}